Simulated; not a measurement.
{"formula": "SrPd4Sn2", "space_group": "I4/mcm", "property": "relaxed structure and formation energy", "method": {"name": "r²SCAN", "program": "dft", "known_error": "On alloys and other crystals with few anions or none in our tests, it missed measured formation enthalpies by 0.05 eV per atom and volumes by 1.5% on average. Its competing phases and elements may have used any of our builds. Put on one zero, their energies agreed within 0.13 meV per atom in nine of ten, but about one magnetic run in fifty ended in another state."}, "notes": ["A learned potential took the relaxation's first steps, and DFT finished it. No distortion of lower symmetry was looked for, except any that an order of spins or orbitals brings, so the crystal may be unstable against one.", "The values with spin–orbit coupling rest on a further run, with no atom moved. All the others leave it out.", "The hull is built from a list of measured and predicted phases of these elements, in the same method. Most of those were relaxed by a learned potential and then loosely by DFT, which in a few left the potential's cell as it was.", "In our tests the cohesive energies of 22 transition metals missed by 0.4 eV per atom on average, and a compound carries its elements' errors in proportion.", "The states at the Fermi level are averaged over about 0.1 eV.", "The formation energy is relative to fcc Sr (ferromagnetic in r²SCAN, unlike the real metal; the moments lower that metal by about 8 meV per Sr atom), fcc Pd (ferromagnetic in r²SCAN, unlike the real metal; the moments lower that metal by about 10 meV per Pd atom) and grey Sn.", "Our list of phases has no other structure of this formula, so none was compared.", "r²SCAN puts grey tin, the reference for Sn, about 0.1 eV per atom too far below white tin, the metal (against the real difference in Mehl et al., arXiv:2010.07168). So a metal's formation energy can be about 0.1 eV too high for each Sn atom, as our fit to measured intermetallics also finds, with a wide scatter. That changes its energy above the hull only where elemental Sn is a competing phase."], "values": {"formation_energy_eV_per_atom": -0.678, "energy_above_hull_meV_per_atom": 0, "cohesive_energy_eV_per_atom": 4.21, "band_gap_eV": 0.0, "states_at_fermi_level_per_eV_per_atom": 0.38, "unenhanced_sommerfeld_coefficient_mJ_per_K2_per_mol_of_atoms": 0.9, "density_g_per_cm3": 8.81, "volume_Å3_per_atom": 20.21, "magnetic_order": "none", "formation_energy_with_spin_orbit_eV_per_atom": -0.673, "band_gap_with_spin_orbit_eV": 0.0, "states_at_fermi_level_with_spin_orbit_per_eV_per_atom": 0.38, "dimensions_of_bonding": 3, "is_polar": false, "nearest_neighbours_Å": {"Pd–Sn": 2.72, "Sr–Pd": 3.21}, "neighbours": {"Sr": "8 Pd at 3.21 Å and 8 Sn at 3.76 Å", "Pd": "4 Sn (1 at 2.72, 2 at 2.80 and 1 at 2.86 Å), 4 Pd (1 at 2.76, 2 at 2.81 and 1 at 2.82 Å) and 2 Sr at 3.21 Å", "Sn": "8 Pd (2 at 2.72, 4 at 2.80 and 2 at 2.86 Å), 1 Sn at 3.50 Å and 4 Sr at 3.76 Å"}, "lowest_mixture_of_other_formulas": [{"formula": "Sr2Pd9Sn3", "space_group": "Cmcm", "share_of_atoms": 0.571, "formation_energy_eV_per_atom": -0.64, "structure_is_by_analogy": true}, {"formula": "SrPd2Sn2", "space_group": "P2_1/m", "share_of_atoms": 0.306, "formation_energy_eV_per_atom": -0.747, "structure_is_from": "OQMD"}, {"formula": "Pd2Sn", "space_group": "Pnma", "share_of_atoms": 0.122, "formation_energy_eV_per_atom": -0.528, "structure_is_from": "the Materials Project"}], "energy_above_that_mixture_meV_per_atom": -20}, "structure": {"cell": {"a": 8.169, "c": 8.482}, "sites": [["Sr", "4a", 0, 0, 0.25], ["Pd", "16l", 0.146, 0.646, 0.163], ["Sn", "8h", 0.3485, 0.8485, 0]], "relaxed_in": "r²SCAN", "before_relaxation": {"source": "a calculated one, made by putting other elements into a structure from the Materials Project or the Crystallography Open Database and relaxing it with the learned potential PET-OMat", "space_group": "I4/mcm", "cell": {"a": 8.233, "c": 8.585}, "sites": [["Sr", "4a", 0, 0, 0.25], ["Pd", "16l", 0.1461, 0.6461, 0.1629], ["Sn", "8h", 0.3481, 0.8481, 0]]}}, "notes_on_the_results": {"notes": ["The relaxed crystal is itself among the listed phases, one built by analogy with a form of SrNi₄Sn₂.", "No lower state came from starting with parallel spins."]}, "run_times": {"relaxation_and_ground_state": ["The learned potential PET-MAD, first guess at the structure, which DFT may not use (14 atoms): 12 s on 4 vCPUs (Intel Xeon).", "r²SCAN single point, 5 runs (14 atoms): from 10 s (5×5×5 k-mesh, light settings) to 27 s (7×7×7 k-mesh) on 4 vCPUs (AMD EPYC), summing to 89 s.", "r²SCAN relaxation, 2 runs (14 atoms): 12 s (192 k-points, 5 steps) and 17 s (7×7×7 k-mesh, 4 steps) on 16 vCPUs (AMD EPYC).", "r²SCAN single point with band energies (14 atoms, 192 k-points, bands at 94 k-points): 21 s on 16 vCPUs (AMD EPYC).", "r²SCAN single point with density of states (14 atoms, 4×4×4 k-mesh, 8×8×8 k-mesh for the density of states): 14 s on 16 vCPUs (AMD EPYC).", "r²SCAN+SOC single point with density of states (14 atoms, 4×4×4 k-mesh, 8×8×8 k-mesh for the density of states): 29 s on 16 vCPUs (AMD EPYC).", "Together these used 32 vCPU-minutes."]}}